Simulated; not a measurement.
{"formula": "Ra2ZnGe2O7", "space_group": "P-42_1m", "property": "relaxed structure and formation energy", "method": {"name": "r²SCAN", "program": "dft", "known_error": "On oxides and halides in our tests, it missed measured formation enthalpies by 0.07 eV per atom and volumes by 1% on average."}, "notes": ["A learned potential took the relaxation's first steps, and DFT finished it. No distortion of lower symmetry was looked for, except any that an order of spins or orbitals brings, so the crystal may be unstable against one.", "The values with spin–orbit coupling rest on a further run, with no atom moved. All the others leave it out.", "The hull is built from a list of measured and predicted phases of these elements, in the same method. Most of those were relaxed by a learned potential and then loosely by DFT, which in a few left the potential's cell as it was.", "A label such as O1 counts that element's sites, in the structure's order.", "The formation energy is relative to bcc Ra, hcp Zn, diamond Ge and O₂ molecules.", "Our list of phases has no other structure of this formula, so none was compared.", "Nearly all the compounds of Ra from which the hull is built are copies of like elements' compounds, so a missing competing phase is likelier than usual.", "Radium has no stable isotope, so this crystal is radioactive.", "The gap in r²SCAN is typically 20 to 30% too narrow, by our tests."], "structure": {"cell": {"a": 8.456, "c": 5.719}, "sites": [["Ra", "4e", 0.1653, 0.6653, 0.4919], ["Zn", "2a", 0, 0, 0], ["Ge", "4e", 0.3594, 0.8594, 0.0354], ["O", "2c", 0, 0.5, 0.8511], ["O", "4e", 0.3613, 0.8613, 0.734], ["O", "8f", 0.079, 0.1848, 0.8223]], "relaxed_in": "r²SCAN", "before_relaxation": {"source": "a guess, made by putting other elements into another crystal's structure, with its cell estimated from like compounds, by learned potentials and a fit to DFT's volumes", "space_group": "P-42_1m", "cell": {"a": 8.522, "c": 5.69}, "sites": [["Ra", "4e", 0.1668, 0.6668, 0.4953], ["Zn", "2a", 0, 0, 0], ["Ge", "4e", 0.3595, 0.8595, 0.0333], ["O", "2c", 0, 0.5, 0.854], ["O", "4e", 0.3634, 0.8634, 0.7282], ["O", "8f", 0.0792, 0.1852, 0.8232]]}}, "values": {"formation_energy_eV_per_atom": -2.32, "energy_above_hull_meV_per_atom": 0, "cohesive_energy_eV_per_atom": 4.99, "band_gap_eV": 3.47, "gap_is_direct": false, "least_direct_gap_eV": 3.69, "density_g_per_cm3": 6.29, "volume_Å3_per_atom": 17.04, "magnetic_order": "none", "formation_energy_with_spin_orbit_eV_per_atom": -2.319, "band_gap_with_spin_orbit_eV": 3.46, "least_direct_gap_with_spin_orbit_eV": 3.68, "dimensions_of_bonding": 3, "is_polar": false, "nearest_neighbours_Å": {"Ge–O": 1.72, "Zn–O": 1.98, "Ra–O": 2.72}, "neighbours": {"Ra": "8 O at 2.72 to 3.07 Å", "Zn": "4 O at 1.98 Å [ZnO₄ tetrahedron, angles 105 to 118°]", "Ge": "4 O (1 at 1.72, 2 at 1.76 and 1 at 1.80 Å) [GeO₄ tetrahedron, angles 101 to 118°]", "O1": "2 Ge at 1.80 Å (138° apart) and 2 Ra at 2.85 Å", "O2": "1 Ge at 1.72 Å and 3 Ra (1 at 2.72 and 2 at 2.89 Å)", "O3": "1 Ge at 1.76 Å, 1 Zn at 1.98 Å (Ge–O–Zn 122°) and 2 Ra at 2.82 and 3.07 Å"}, "shortest_distances_of_other_pairs_Å": {"Zn–Ge": 3.27, "Ge–Ge": 3.36, "Ra–Ge": 3.49, "Ra–Ra": 3.95}, "lowest_mixture_of_other_formulas": [{"formula": "RaZnGeO4", "space_group": "P6_3", "share_of_atoms": 0.583, "formation_energy_eV_per_atom": -2.218, "structure_is_by_analogy": true}, {"formula": "RaGeO3", "space_group": "C2/c", "share_of_atoms": 0.417, "formation_energy_eV_per_atom": -2.437, "structure_is_by_analogy": true}], "energy_above_that_mixture_meV_per_atom": -11}, "notes_on_the_results": {"notes": ["Through its 8 O, Ra shares a face with 1 Ra, edges with 4 Ra and 3 Ge, and corners with 4 Zn and 3 Ge. Through its 4 O, Zn shares corners with 8 Ra and 4 Ge. Through its 4 O, Ge shares edges with 3 Ra, and corners with 3 Ra, 2 Zn and 1 Ge (Ge–O–Ge 138°).", "The relaxed crystal is itself among the listed phases, one built by analogy with a form of Ba₂ZnGe₂O₇.", "No moments survive from a start with parallel spins.", "The band gap is indirect, from Z to Γ. The least direct gap lies at Γ."]}, "run_times": {"relaxation_and_ground_state": ["The learned potential PET-MAD, first guess at the structure, which DFT may not use (24 atoms): 10 s on 4 vCPUs (Intel Xeon).", "r²SCAN single point, 2 runs (24 atoms): 12 s (16 k-points) and 60 s (24 k-points, spin-polarised) on 4 vCPUs (AMD EPYC).", "r²SCAN single point (24 atoms, 175 k-points): 20 s on 16 vCPUs (AMD EPYC).", "r²SCAN relaxation (24 atoms, 24 k-points, 7 steps): 1.7 min on 4 vCPUs (AMD EPYC).", "r²SCAN single point with band energies (24 atoms, 24 k-points, bands at 59 k-points): 25 s on 16 vCPUs (AMD EPYC).", "r²SCAN single point with band energies (24 atoms, 24 k-points, bands at 19 k-points): 49 s on 4 vCPUs (AMD EPYC).", "r²SCAN+SOC single point with band energies (24 atoms, 16 k-points, bands at 12 k-points): 80 s on 16 vCPUs (AMD EPYC).", "Together these used 49 vCPU-minutes."]}}